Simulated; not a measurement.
{"formula": "InCl", "space_group": "Cmcm", "property": "phonon spectrum", "method": {"name": "harmonic phonons by finite displacements in r²SCAN+rVV10", "program": "Our DFT code for the forces and phonopy 4.13 for the interpolation, with our own scripts for the force constants and sums", "known_error": "In our tests of r²SCAN, 11 of 136 crystals with a measured structure had an imaginary mode, and in 7 crystals whose lowest mode was at 20i to 73i cm⁻¹, VASP's lay within 9 cm⁻¹ of it."}, "notes": ["The force constants are from frozen waves at 12 distinct wavevectors, on a superlattice that is at least 12 Å across.", "The LO–TO splitting is from Born charges and ε∞ found by perturbation theory in our DFT code with r²SCAN.", "The optical frequencies at Γ are without the shift of the longitudinal modes.", "The zone's boundary is listed only where a wave doubles the cell.", "The dispersion's lines are in the reciprocal axes of the conventional cell, and run from Γ up to the wave that doubles the primitive cell. A point with * is interpolated, which is least sure for the lowest branches, and can make a real mode imaginary. At ζ = 0 the longitudinal modes have their shift for that direction.", "A negative frequency is an imaginary one.", "Wavevectors q are in the reciprocal axes of the conventional cell. After ≡ comes the shortest equivalent one.", "The remaining notes are on the crystal's structure and ground state.", "The gap of a halide in r²SCAN+rVV10 is typically 25 to 35% too narrow, by our tests."], "caution": "Some of these results are doubtful; see the notes after them.", "structure": {"cell": {"a": 4.187, "b": 12.122, "c": 4.434}, "sites": [["In", "4c", 0, 0.1075, 0.25], ["Cl", "4c", 0, 0.3395, 0.25]], "relaxed_in": "r²SCAN+rVV10", "starting_structure": "a calculated one from the Materials Project"}, "values": {"has_imaginary_modes": true, "most_imaginary_frequency_cm-1": -32, "most_imaginary_at": "q = (1/2, 0, 1/2)", "highest_frequency_cm-1": 205, "optical_frequencies_at_gamma_cm-1": [24, 36, 50, 69, 92, 104, 107, 108, 140], "highest_longitudinal_frequency_at_gamma_cm-1": 205, "frequencies_at_zone_boundary_cm-1": {"q = (1/2, 1/2, 1/2)": [-28, -28, 38, 38, 57, 57, 67, 67, 93, 93, 138, 138], "q = (1, 0, 0) ≡ (0, 1, 0)": [12, 23, 33, 48, 50, 63, 76, 87, 88, 100, 141, 202], "q = (1/2, 1/2, 0)": [25, 37, 51, 55, 86, 89, 103, 118, 119, 119, 120, 174], "q = (0, 0, 1/2)": [32, 32, 60, 60, 82, 82, 115, 115, 115, 115, 142, 142], "q = (1, 0, 1/2) ≡ (0, 1, 1/2)": [33, 33, 36, 36, 97, 97, 112, 112, 113, 113, 152, 152]}, "dispersion_cm-1": {"(ζ, 0, 0)": {"ζ = 0": [0, 0, 0, 24, 36, 50, 92, 105, 107, 108, 140, 169], "ζ = 1/12*": [-3, 12, 19, 30, 34, 50, 93, 105, 109, 110, 139, 167], "ζ = 1/4*": [9, 13, 50, 50, 54, 58, 94, 110, 114, 121, 129, 161], "ζ = 1/2": [25, 38, 51, 54, 79, 93, 110, 111, 118, 119, 127, 172], "ζ = 3/4*": [24, 35, 42, 47, 70, 73, 74, 102, 111, 115, 138, 186], "ζ = 1": [12, 23, 33, 48, 50, 63, 76, 87, 88, 100, 141, 202]}, "(0, ζ, 0)": {"ζ = 0": [0, 0, 0, 24, 36, 50, 69, 92, 107, 108, 140, 205], "ζ = 1/4*": [8, 11, 18, 25, 37, 51, 70, 92, 106, 106, 140, 204], "ζ = 1/2": [13, 19, 28, 33, 42, 53, 72, 91, 101, 104, 141, 203], "ζ = 3/4*": [13, 22, 31, 45, 47, 59, 75, 88, 93, 101, 141, 202], "ζ = 1": [12, 23, 33, 48, 50, 63, 76, 87, 88, 100, 141, 202]}, "(0, 0, ζ)": {"ζ = 0": [0, 0, 0, 24, 50, 69, 92, 105, 107, 108, 140, 166], "ζ = 1/8*": [15, 21, 26, 28, 57, 71, 90, 105, 111, 112, 135, 167], "ζ = 1/4*": [27, 28, 39, 51, 69, 80, 84, 111, 114, 122, 125, 166], "ζ = 3/8*": [31, 32, 52, 63, 79, 80, 98, 114, 118, 124, 125, 157], "ζ = 1/2": [32, 32, 60, 60, 82, 82, 115, 115, 115, 115, 142, 142]}}, "density_of_states": {"bin_width_cm-1": 20, "percent_of_modes": [2, 17, 17, 12, 14, 18, 10, 4, 3, 1, 0], "percent_imaginary": 0.9}, "mean_frequency_cm-1": null, "zero_point_energy_meV_per_atom": null, "vibrational_entropy_J_per_K_mol_atoms": null, "isochoric_heat_capacity_J_per_K_mol_atoms": null}, "ground_state": {"method": "r²SCAN+rVV10", "program": "our DFT code", "energy_above_hull_meV_per_atom": 7, "magnetic_order": "none"}, "notes_on_the_results": {"notes": ["There are imaginary modes at 2 of the 12 wavevectors that were calculated. The lowest calculated mode is 32i cm⁻¹ at q = (1/2, 0, 1/2). It has 90% of its kinetic energy on Cl and 10% on In. Cl moves furthest. So the crystal would distort at 0 K, unless zero-point motion prevents it. Heat can make such a structure stable, which harmonic phonons can't show.", "The sums over the modes don't count as values, since they need every mode to be real. With every imaginary mode, which is 0.9% of all, taken as a real one of the same size, the sums over the zone give a mean frequency of 82 cm⁻¹, a zero-point energy of 15.2 meV per atom, and at 298 K an entropy of 52.2 and a heat capacity of 24.5 J/(K·mol of atoms)."]}, "run_times": {"this_property": ["Our DFT code, r²SCAN+rVV10 single point, 7 runs (4 atoms, 288 k-points): 12 to 23 s each on 4 vCPUs, summing to 1.7 min.", "Our DFT code, r²SCAN+rVV10 single point, 36 runs: from 8 s (8 atoms, 144 k-points) to 37 s (16 atoms, 72 k-points) on 16 vCPUs, summing to 9.0 min.", "Our DFT code, r²SCAN DFPT permittivity and Born charges with their ground state (4 atoms, 200 k-points, further k-points of its own for the field's response): 27 s on 4 vCPUs (AMD EPYC).", "phonopy, phonon spectrum and thermal properties from given force constants (4 atoms): 2 s on 4 vCPUs (AMD EPYC).", "phonopy, phonon density of states from given force constants (4 atoms): 1 s on 4 vCPUs (AMD EPYC).", "phonopy, phonon dispersion from given force constants (4 atoms): 2 s on 4 vCPUs (AMD EPYC).", "Together these used 2.5 vCPU-hours."]}}